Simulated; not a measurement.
{"title": "The residual resistivity of Al3Sc (L12) with Sc on sites of Al, 5.8 for each 100 of all its sites, which is 8% of its Al sites", "composition, at.%": {"Sc": 30.8, "Al": 69.2}, "the perfect crystal": "Al3Sc (L12), Pm-3m (221)", "series": ["The residual resistivity of Al3Sc (L12) with Sc on sites of Al", "The residual resistivity of Al3Sc (L12) with defects, about 6 for each 100 of all the crystal's sites", "The residual resistivity of aluminides with the other element on sites of Al, about 6 for each 100 of all the crystal's sites"], "method": "The Kubo–Greenwood formula, summed by our own script on the levels and velocities of plane-wave PAW DFT in VASP 6.6.1, in r²SCAN, PBEsol and LDA, all on structures that PBEsol relaxed at 400 eV on 2×2×2 k-points. Each method has one self-consistent run on each cell, on 8 other inequivalent k-points, at 400 eV, with a Gaussian smearing of 0.1 eV and the PBE PAW datasets Al and Sc_sv. The runs have no spin, and no moments were tried. A periodic cell conducts perfectly by itself, so each one's conductivity, as a mean over directions, was summed with an added scattering rate η of 0.1 to 0.5 eV (a Lorentzian's half width), and fitted to 1/(ρ + aη) + cη. The result is the cells' mean ρ, and the extrapolation is our own. The atoms are at rest, so it leaves out phonons, as well as grain boundaries, surfaces, spin–orbit coupling and localisation beyond the cell.", "structures found by": "Three supercells of different shapes each had 52 Sc and 156 Al sites. In each, 12 random Al atoms were replaced by Sc. Each cell was shaken and relaxed on the learned potential PET-MAD, and PBEsol then relaxed its atoms and its cell. The disorder is frozen in, and wasn't annealed. We didn't calculate whether the crystal would hold so much, or would hold it in this form, so a real film may instead have other defects, clusters or a second phase.", "our tests": "We compared about 680 of our results with about 3 defects for each 100 sites, in PBEsol, with the dilute limit by another method and program, which they needn't match exactly. In hosts with ample carriers, about 530 defects with no spin gave a median of 0.99 times that limit, with four fifths between 0.78 and 1.22 times, and all between 0.3 and 2.5. Another 70 weak scatterers, whose limit is under 5 µΩ·cm, gave 0.8 to 2.3 times, and 34 that were run with spin 0.2 to 1.9. In semimetals and other hosts with few carriers, 46 gave 0.1 to 3.3 times. That leaves out the cases that we call unresolved and ten whose guests lay in another place, and no larger amount was compared. The functionals share these errors, so their spread is no bound on them.", "lab check": "This method narrowly passed its lab check on crystals. r²SCAN (or PBEsol, for three with moments) was off by a factor of 1.32 on average, where our limit for passing is 1.35, against the measured residual resistivities of 21 crystals with 2 to 26% of vacancies or solutes. It gave 0.6 to 1.3 times the measured value, but 3.5 times for one nitride whose perfect crystal is unstable. It put in the right order all ten pairs that differ only in amount, and whose measured values differ by over 20%. None had interstitials or exchanged atoms, and none was of NiAl, TiN, Ru, Mo, Rh or Ir.", "results": {"r²SCAN": {"the residual resistivity, in µΩ·cm": 84.9, "the same from each cell alone, µΩ·cm": [94.5, 86.8, 73.4], "the same from η of 0.2 to 0.6 eV, µΩ·cm": 87.7, "the same for the perfect crystal, which should give zero, µΩ·cm": 0.2, "states at the Fermi level, per eV and atom": 0.43, "the perfect crystal's states there": 0.29}, "PBEsol": {"the residual resistivity, in µΩ·cm": 87.6, "the same from each cell alone, µΩ·cm": [97.0, 89.3, 76.6], "the same from η of 0.2 to 0.6 eV, µΩ·cm": 90.2, "the same for the perfect crystal, which should give zero, µΩ·cm": 0.3, "states at the Fermi level, per eV and atom": 0.48, "the perfect crystal's states there": 0.31}, "LDA": {"the residual resistivity, in µΩ·cm": 90.1, "the same from each cell alone, µΩ·cm": [100, 91.4, 79.0], "the same from η of 0.2 to 0.6 eV, µΩ·cm": 92.6, "the same for the perfect crystal, which should give zero, µΩ·cm": 0.3, "states at the Fermi level, per eV and atom": 0.49, "the perfect crystal's states there": 0.31}}, "the methods' range, as % of their mean": 6, "the resistivity over the number of defects for each 100 of all the sites, µΩ·cm": {"r²SCAN": 15, "PBEsol": 15, "LDA": 16}, "each element's rough share of the states at the Fermi level within the atoms' spheres, in r²SCAN, %": {"Sc": 81, "Al": 19}, "the relaxed cells, in PBEsol": {"density, g/cm³": 3.08, "the perfect crystal's density, g/cm³": 3.09, "swelling over the perfect crystal with as many sites, % by volume (unsure by 0.5 points or more)": 3.4, "the largest principal strain of any cell against the perfect crystal, at equal volumes, % (unsure by up to 2 points)": 0.1, "rms move of the atoms from their sites, Å": 0.06, "shortest and typical distance from an atom of the first element to the nearest of the second, Å": {"Sc–Sc": [2.89, 3.0], "Sc–Al": [2.79, 2.86], "Al–Al": [2.81, 2.88]}}, "the first cell": {"vectors, Å": [[0.002, 8.247, -12.351], [0.0, 12.382, 8.242], [16.48, 0.001, -0.002]], "atoms, Å": [["Al", 16.48, 10.31, -10.29], ["Al", 2.05, 8.24, -10.3], ["Al", 2.05, 2.07, 0.02], ["Al", 0.0, 6.18, -2.06], ["Al", 2.04, 6.2, -4.13], ["Al", 16.47, 6.18, 2.05], ["Al", 2.03, 4.13, 2.06], ["Al", 2.04, 6.18, 0.01], ["Al", 16.47, 10.31, -6.18], ["Al", 2.05, 8.25, -6.16], ["Al", 2.06, 10.31, -8.23], ["Al", 0.01, 10.29, -2.04], ["Al", 2.04, 8.22, -2.07], ["Al", 2.07, 10.29, -4.12], ["Al", 16.47, 10.33, 2.06], ["Al", 2.08, 8.25, 2.04], ["Al", 2.05, 10.31, 0.01], ["Al", 0.01, 10.33, 6.17], ["Al", 2.04, 16.5, -6.16], ["Al", 2.05, 10.35, 4.12], ["Al", 0.02, 14.41, -6.14], ["Al", 2.04, 12.37, -6.17], ["Al", 2.05, 14.41, -8.23], ["Al", 0.07, 14.42, -2.03], ["Al", 2.08, 12.36, -2.04], ["Al", 2.07, 14.43, -4.11], ["Al", 16.47, 14.43, 2.04], ["Al", 2.06, 12.38, 2.05], ["Al", 2.08, 14.45, -0.01], ["Al", 0.01, 2.07, -2.05], ["Al", 2.06, 12.42, 6.2], ["Al", 2.06, 14.45, 4.1], ["Al", 16.45, 18.6, -2.02], ["Al", 2.07, 18.6, -4.14], ["Al", 16.44, 6.22, -6.17], ["Al", 2.02, 16.51, 2.04], ["Al", 2.02, 6.2, -8.19], ["Al", 4.08, 10.28, -10.28], ["Al", 6.18, 8.21, -10.28], ["Al", 6.19, 2.06, 0.04], ["Al", 4.1, 6.18, -2.07], ["Al", 6.18, 6.21, -4.16], ["Al", 4.09, 6.23, 2.08], ["Al", 6.18, 4.2, 2.08], ["Al", 6.18, 6.21, 0.02], ["Al", 4.12, 10.29, -6.22], ["Al", 6.19, 8.26, -6.2], ["Al", 4.13, 10.33, -2.07], ["Al", 6.18, 8.23, -2.06], ["Al", 6.2, 10.3, -4.15], ["Al", 4.11, 10.29, 2.08], ["Al", 6.2, 10.29, -0.01], ["Al", 4.13, 10.36, 6.17], ["Al", 6.21, 16.5, -6.2], ["Al", 6.18, 10.31, 4.14], ["Al", 4.12, 14.41, -6.15], ["Al", 6.2, 12.38, -6.2], ["Al", 6.19, 14.45, -8.19], ["Al", 6.18, 12.35, -2.07], ["Al", 6.18, 14.42, -4.14], ["Al", 4.14, 14.4, 2.04], ["Al", 6.19, 12.35, 2.07], ["Al", 6.18, 14.42, 0.01], ["Al", 4.15, 2.06, -2.07], ["Al", 6.19, 12.38, 6.18], ["Al", 6.21, 14.45, 4.12], ["Al", 4.17, 18.56, -2.06], ["Al", 6.15, 16.51, -2.07], ["Al", 6.2, 18.58, -4.11], ["Al", 4.12, 6.24, -6.16], ["Al", 6.22, 4.13, -6.17], ["Al", 6.21, 6.22, -8.23], ["Al", 8.3, 10.3, -10.29], ["Al", 10.32, 8.25, -10.3], ["Al", 10.31, 2.06, 0.03], ["Al", 8.26, 6.16, -2.06], ["Al", 10.28, 4.14, -2.04], ["Al", 10.33, 6.21, -4.11], ["Al", 8.27, 6.22, 2.07], ["Al", 10.33, 4.13, 2.07], ["Al", 10.32, 6.18, 0.0], ["Al", 8.25, 10.31, -6.19], ["Al", 10.32, 8.26, -6.16], ["Al", 10.3, 10.32, -8.23], ["Al", 8.23, 10.32, -2.07], ["Al", 10.3, 8.24, -2.07], ["Al", 10.27, 10.3, -4.12], ["Al", 8.28, 10.3, 2.04], ["Al", 10.3, 8.21, 2.03], ["Al", 10.29, 10.33, -0.04], ["Al", 8.25, 10.34, 6.2], ["Al", 10.31, 16.49, -6.14], ["Al", 10.33, 10.34, 4.16], ["Al", 8.24, 14.43, -6.15], ["Al", 10.3, 12.37, -6.17], ["Al", 10.31, 14.41, -8.22], ["Al", 8.2, 14.43, -2.06], ["Al", 10.26, 12.38, -2.06], ["Al", 10.29, 14.42, -4.11], ["Al", 8.23, 14.44, 2.06], ["Al", 10.29, 12.41, 2.03], ["Al", 10.26, 14.45, -0.02], ["Al", 10.29, 12.36, 6.22], ["Al", 10.26, 14.46, 4.1], ["Al", 8.24, 18.55, -2.04], ["Al", 10.26, 16.5, -2.04], ["Al", 10.29, 18.57, -4.1], ["Al", 8.28, 6.21, -6.19], ["Al", 10.33, 16.5, 2.03], ["Al", 10.32, 6.17, -8.25], ["Al", 12.37, 10.34, -10.3], ["Al", 14.43, 8.26, -10.29], ["Al", 14.42, 2.07, 0.0], ["Al", 12.37, 6.18, -2.08], ["Al", 14.45, 4.13, -2.05], ["Al", 14.41, 6.2, -4.1], ["Al", 12.38, 6.17, 2.04], ["Al", 14.42, 4.12, 2.07], ["Al", 14.44, 6.19, 0.01], ["Al", 12.36, 10.3, -6.18], ["Al", 14.41, 8.27, -6.17], ["Al", 14.43, 10.32, -8.23], ["Al", 12.36, 10.31, -2.01], ["Al", 14.45, 8.24, -2.05], ["Al", 14.44, 10.32, -4.12], ["Al", 14.4, 8.24, 2.09], ["Al", 14.42, 10.31, 0.02], ["Al", 12.33, 10.31, 6.17], ["Al", 12.34, 14.41, -6.12], ["Al", 14.43, 12.38, -6.16], ["Al", 14.44, 6.18, 4.11], ["Al", 12.3, 14.42, -2.08], ["Al", 14.43, 12.33, -2.05], ["Al", 12.35, 14.46, 2.04], ["Al", 14.4, 12.39, 2.07], ["Al", 14.43, 14.42, -0.02], ["Al", 12.35, 2.07, -2.01], ["Al", 14.43, 12.42, 6.2], ["Al", 14.44, 14.43, 4.14], ["Al", 12.36, 18.6, -2.02], ["Al", 14.44, 16.54, -2.07], ["Al", 14.42, 18.59, -4.11], ["Al", 14.38, 16.49, 2.07], ["Al", 14.4, 6.22, -8.24], ["Sc", 16.48, 8.27, -12.33], ["Sc", 16.44, 4.12, -4.18], ["Sc", 2.1, 4.12, -2.07], ["Sc", 16.43, 4.12, 0.05], ["Sc", 16.48, 8.28, -8.23], ["Sc", 16.47, 8.28, -4.11], ["Sc", 0.0, 8.25, 0.01], ["Sc", 0.11, 8.21, 4.07], ["Sc", 0.01, 12.35, -8.24], ["Sc", 0.05, 12.28, -4.1], ["Sc", 0.0, 12.36, 0.01], ["Sc", 0.06, 12.44, 4.12], ["Sc", 0.06, 16.56, -4.08], ["Sc", 2.08, 16.58, -2.02], ["Sc", 16.41, 16.52, 0.07], ["Sc", 4.12, 20.62, -4.11], ["Sc", 4.11, 4.13, -4.27], ["Sc", 6.13, 4.17, -2.05], ["Sc", 4.1, 4.14, 0.12], ["Sc", 4.06, 8.2, -8.24], ["Sc", 6.2, 10.32, -8.31], ["Sc", 4.12, 8.28, -4.11], ["Sc", 4.07, 8.28, -0.06], ["Sc", 6.19, 8.25, 2.08], ["Sc", 4.04, 8.25, 4.2], ["Sc", 4.06, 12.42, -8.23], ["Sc", 4.13, 12.3, -4.18], ["Sc", 4.12, 14.42, -2.07], ["Sc", 4.13, 12.31, 0.05], ["Sc", 4.1, 12.37, 4.1], ["Sc", 4.18, 16.56, -4.23], ["Sc", 4.18, 16.57, 0.13], ["Sc", 8.25, 20.57, -4.05], ["Sc", 8.29, 4.19, -4.21], ["Sc", 8.29, 4.18, 0.1], ["Sc", 8.31, 8.2, -8.25], ["Sc", 8.24, 8.25, -4.11], ["Sc", 8.29, 8.24, -0.07], ["Sc", 8.32, 8.26, 4.19], ["Sc", 8.31, 12.42, -8.24], ["Sc", 8.25, 12.37, -4.12], ["Sc", 8.23, 12.38, 0.0], ["Sc", 8.25, 12.32, 4.08], ["Sc", 8.23, 2.06, -2.05], ["Sc", 8.24, 16.51, -4.12], ["Sc", 8.22, 16.51, 0.01], ["Sc", 12.37, 8.26, -12.33], ["Sc", 12.37, 4.06, -4.06], ["Sc", 12.38, 4.14, 0.0], ["Sc", 12.36, 8.32, -8.28], ["Sc", 12.38, 8.32, -4.05], ["Sc", 12.36, 8.19, -0.06], ["Sc", 12.32, 10.33, 2.03], ["Sc", 12.26, 8.14, 4.11], ["Sc", 14.42, 16.47, -6.15], ["Sc", 14.41, 10.34, 4.14], ["Sc", 12.36, 12.36, -8.23], ["Sc", 12.3, 12.28, -4.09], ["Sc", 14.42, 14.41, -4.08], ["Sc", 12.34, 12.44, -0.06], ["Sc", 12.3, 12.51, 4.17], ["Sc", 12.26, 16.56, -4.03], ["Sc", 12.36, 16.44, -0.07], ["Sc", 12.37, 6.18, -6.18]]}, "run_times": ["relaxations with the learned potential PET-MAD, and not DFT, 4 runs (208 atoms): 23 to 47 s each on 4 vCPUs (AMD EPYC).", "PBEsol relaxation, in VASP, 4 runs (208 atoms): 578 to 4,563 s each on 32 vCPUs (AMD EPYC).", "r²SCAN single point with optical matrix elements, in VASP, 6 runs (208 atoms): 1,644 to 4,133 s each on 32 vCPUs (AMD EPYC).", "PBEsol single point with optical matrix elements, in VASP, 6 runs (208 atoms): 1,026 to 3,120 s each on 32 vCPUs (AMD EPYC, Intel Xeon).", "LDA single point with optical matrix elements, in VASP, 6 runs (208 atoms): 1,323 to 3,160 s each on 32 vCPUs (AMD EPYC, Intel Xeon)."]}